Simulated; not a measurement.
{"material": "amorphous In₆₈Mg₁₈Al₁₄ oxide", "family": "amorphous oxide semiconductors", "design": {"base": "In", "second": "Al", "second_percent": 14, "third": "Mg", "third_percent": 18, "fourth": null, "fourth_percent": 0}, "nominal_atomic_percent": {"Al": 5.81, "In": 28.22, "Mg": 7.47, "O": 58.51}, "method": "One cell of this glass, which learned potentials quenched from the melt and DFT then relaxed. One cell's values scatter about the glass's. Springs kept the hot anions from pairing. So fast a quench leaves more disorder than a real glass has, and the composition may really crystallise or unmix. VASP then calculated the cells in r²SCAN+rVV10 at one k-point, without spin. A cell counts as relaxed if no force is over 0.15 eV/Å. A learned potential proposes how the ions follow a strain or a field, and directions in which it slides are pinned. That can leave one cell's modulus a fifth too high. The moduli are Voigt's averages, an upper bound. Neighbours are counted within 1.32 times the cation's usual distance to its three nearest anions, and their means are over the cations. The mean bond length averages each kind of bond's median. The formation energy is from the elements' crystals and molecules, whose runs had their own cutoff and k-meshes, with no correction. The electrons' responses are plain r²SCAN's. The spectrum is of independent electrons on a finer mesh, with the empty bands raised by HSE06's shift. Tauc's line is fitted where α is 30,000 to 200,000 per cm, and no gap is given where it ends well below the cells' lowest transitions. The index is at 633 nm, from ε∞ in a finite field, with that spectrum's dispersion.", "check_against_measurements": {"summary": "Against measurements on dense films and bulk glasses of oxides and oxynitrides, this method's mean error, and its root-mean-square error in a change, were: density 1% low and 5% (45 cases); Young's modulus 18% low and 21% (29 cases); index 1% high and 3% (34 cases); dielectric constant κ 3% low and 37% (76 cases); Tauc gap 13% low and 23% (31 cases, and 1 with no value). Over amorphous materials of all sorts, they were 1% high and 2% for 50 bond lengths, and 1% high and 13% for 53 coordination numbers. No formation energy or thermal conductivity was compared.", "properties": {"density": {"bar": "met", "least_change_taken_as_resolved": "12%"}, "Young's modulus": {"bar": "missed, with an error in a change of 21% (23% among films), against a bar of 11% and 64% for predicting no change", "least_change_taken_as_resolved": "26%"}, "refractive index": {"bar": "missed, with an error in a change of 4.1% among films, against a bar of 3.5% and 19% for predicting no change", "least_change_taken_as_resolved": "7%"}, "dielectric constant κ": {"bar": "missed, with an error in a change of 37% (45% among films), against a bar of 15% and 90% for predicting no change", "least_change_taken_as_resolved": "57%"}, "mean bond length": {"bar": "missed, with an error in a change of 2.7% among films, against a bar of 2% and 22% for predicting no change", "least_change_taken_as_resolved": "4%"}, "mean coordination number": {"bar": "missed, with an error in a change of 13% (15% among films), against a bar of 10% and 69% for predicting no change", "least_change_taken_as_resolved": "17%"}}}, "atoms_in_the_cell": {"Al": 6, "In": 28, "Mg": 7, "O": 58}, "density_g_per_cm3": 6.065, "youngs_modulus_gpa": 127.69, "mean_coordination": 5.39, "mean_bond_length_angstrom": 2.107, "formation_energy_ev_per_atom": -2.166, "static_dielectric_constant": 14.443, "refractive_index": 2.016, "bulk_modulus_gpa": 130.758, "shear_modulus_gpa": 47.744, "electronic_dielectric_constant": 3.871, "hse06_gap_between_levels_at_gamma_ev": 2.412, "failures": [], "structure_from_the_learned_potential": {"cubic_cell_side_angstrom": 10.715, "positions_angstrom": {"Al": [[6.557, 9.229, 4.421], [0.841, 8.119, 7.897], [7.602, 6.395, 5.166], [1.895, 3.845, 5.133], [9.152, 0.759, 3.956], [9.253, 0.212, 8.725]], "In": [[4.011, 9.585, 7.305], [6.083, 3.939, 7.181], [2.124, 6.345, 2.558], [1.4, 10.536, 10.013], [9.203, 3.277, 6.165], [0.798, 2.873, 8.358], [4.485, 0.832, 4.59], [3.546, 8.018, 10.176], [9.412, 8.623, 10.688], [6.702, 0.9, 6.853], [5.375, 6.567, 2.236], [6.76, 1.142, 1.806], [4.148, 3.601, 2.869], [4.385, 6.47, 5.042], [8.424, 3.38, 9.507], [8.331, 5.613, 1.411], [9.009, 6.255, 8.53], [0.838, 0.07, 6.33], [0.705, 5.849, 10.621], [9.729, 1.213, 0.922], [4.885, 4.447, 10.511], [4.271, 9.576, 1.948], [0.382, 6.523, 5.572], [3.042, 5.155, 7.995], [6.051, 6.878, 8.35], [9.765, 8.546, 3.432], [1.367, 1.027, 2.937], [4.226, 1.158, 10.068]], "Mg": [[2.044, 3.394, 0.704], [3.651, 1.992, 7.354], [2.406, 8.799, 4.556], [8.578, 8.753, 6.495], [6.538, 9.297, 10.177], [6.992, 3.552, 4.063], [10.268, 3.974, 3.134]], "O": [[0.004, 10.513, 4.212], [9.842, 4.279, 7.942], [3.656, 5.152, 1.572], [8.144, 1.896, 4.912], [0.166, 4.329, 5.016], [8.001, 2.485, 0.647], [0.846, 4.736, 1.797], [8.506, 0.208, 2.386], [3.977, 2.73, 0.753], [10.225, 2.04, 3.078], [5.403, 5.006, 3.826], [7.249, 7.297, 6.661], [0.949, 7.625, 3.757], [9.414, 5.102, 10.446], [5.793, 10.223, 3.185], [3.748, 7.667, 3.138], [1.994, 7.282, 0.683], [5.659, 2.222, 3.227], [2.583, 5.375, 4.536], [5.232, 2.33, 6.0], [4.565, 3.405, 8.697], [1.161, 8.805, 6.18], [8.288, 9.595, 4.642], [6.457, 7.433, 4.112], [0.028, 1.885, 6.641], [7.531, 4.664, 5.671], [5.302, 8.122, 0.816], [4.96, 0.633, 8.178], [4.232, 6.143, 9.463], [0.037, 10.008, 0.8], [10.701, 7.439, 9.496], [9.933, 7.516, 7.144], [0.048, 10.026, 8.39], [1.563, 6.448, 7.357], [9.934, 1.745, 9.431], [8.331, 10.344, 10.119], [2.354, 8.89, 8.656], [1.756, 4.298, 9.66], [1.185, 1.669, 0.941], [3.195, 10.109, 0.24], [7.11, 5.036, 8.751], [2.96, 0.456, 6.166], [2.541, 2.654, 3.921], [2.968, 10.473, 3.412], [9.196, 6.889, 4.655], [5.741, 10.129, 5.745], [5.68, 0.136, 0.44], [5.186, 8.686, 8.818], [7.757, 7.655, 9.62], [8.342, 10.481, 7.328], [3.812, 8.245, 5.782], [7.645, 2.551, 7.71], [4.844, 5.621, 6.885], [9.063, 7.56, 1.723], [2.321, 1.427, 8.931], [8.422, 4.485, 3.066], [2.37, 3.501, 6.801], [6.367, 5.258, 0.968]]}}, "structure_relaxed_by_dft": {"cubic_cell_side_angstrom": 10.7, "positions_angstrom": {"Al": [[6.54, 9.26, 4.388], [0.835, 8.118, 7.89], [7.564, 6.384, 5.138], [1.914, 3.785, 5.127], [9.105, 0.722, 3.954], [9.23, 0.216, 8.712]], "In": [[4.009, 9.582, 7.291], [6.073, 3.934, 7.182], [2.147, 6.327, 2.55], [1.389, 10.537, 10.018], [9.183, 3.274, 6.14], [0.794, 2.871, 8.328], [4.42, 0.875, 4.566], [3.544, 8.019, 10.159], [9.407, 8.606, 10.686], [6.684, 0.914, 6.803], [5.407, 6.595, 2.224], [6.702, 1.188, 1.81], [4.107, 3.68, 2.947], [4.414, 6.459, 5.035], [8.406, 3.38, 9.484], [8.352, 5.565, 1.427], [8.994, 6.246, 8.529], [0.833, 0.073, 6.31], [0.72, 5.837, 10.598], [9.67, 1.195, 0.912], [4.891, 4.444, 10.528], [4.242, 9.564, 1.954], [0.324, 6.483, 5.596], [3.04, 5.154, 7.996], [6.032, 6.875, 8.341], [9.777, 8.519, 3.432], [1.339, 0.975, 2.906], [4.228, 1.189, 10.048]], "Mg": [[2.035, 3.342, 0.674], [3.647, 1.99, 7.352], [2.401, 8.752, 4.564], [8.536, 8.742, 6.489], [6.532, 9.318, 10.154], [6.984, 3.549, 4.058], [10.298, 3.94, 3.119]], "O": [[10.686, 10.454, 4.187], [9.837, 4.284, 7.908], [3.727, 5.199, 1.581], [8.102, 1.872, 4.914], [0.207, 4.33, 4.998], [7.963, 2.505, 0.634], [0.893, 4.696, 1.784], [8.441, 0.228, 2.372], [3.956, 2.734, 0.789], [10.206, 2.009, 3.097], [5.498, 5.043, 3.823], [7.207, 7.284, 6.633], [0.962, 7.535, 3.795], [9.424, 5.08, 10.431], [5.757, 10.258, 3.167], [3.749, 7.664, 3.154], [2.001, 7.272, 0.686], [5.614, 2.268, 3.237], [2.736, 5.204, 4.424], [5.196, 2.359, 5.984], [4.574, 3.39, 8.717], [1.133, 8.795, 6.171], [8.273, 9.612, 4.631], [6.464, 7.471, 4.078], [0.034, 1.896, 6.591], [7.53, 4.656, 5.67], [5.303, 8.142, 0.814], [4.96, 0.64, 8.159], [4.226, 6.135, 9.463], [0.043, 9.971, 0.858], [10.694, 7.432, 9.485], [9.896, 7.513, 7.141], [0.041, 10.018, 8.393], [1.548, 6.429, 7.341], [9.912, 1.754, 9.402], [8.345, 10.354, 10.137], [2.345, 8.883, 8.643], [1.762, 4.287, 9.636], [1.147, 1.643, 0.916], [3.188, 10.114, 0.245], [7.105, 5.038, 8.746], [2.945, 0.464, 6.159], [2.551, 2.551, 3.944], [2.931, 10.424, 3.413], [9.162, 6.879, 4.639], [5.701, 10.128, 5.716], [5.682, 0.166, 0.414], [5.178, 8.685, 8.808], [7.755, 7.679, 9.59], [8.302, 10.461, 7.332], [3.779, 8.191, 5.815], [7.636, 2.548, 7.692], [4.832, 5.606, 6.883], [9.085, 7.52, 1.728], [2.311, 1.436, 8.917], [8.449, 4.434, 3.074], [2.375, 3.496, 6.804], [6.399, 5.29, 0.943]]}}, "run_times": ["melt and quench on the learned potential PET-MAD-S 1.6 (with VASP's single points, to correct its pressure), 6 runs (99 to 101 atoms): 1,994 to 6,646 s each on 16 vCPUs (AMD EPYC, Intel Xeon).", "r²SCAN+rVV10 relaxation in VASP, 6 runs (99 to 101 atoms): 646 to 3,890 s each on 16 vCPUs (AMD EPYC, Intel Xeon).", "r²SCAN response to a field in VASP, 4 runs (99 to 101 atoms): 942 to 2,333 s each on 16 vCPUs (AMD EPYC, Intel Xeon).", "r²SCAN+rVV10 force constants in VASP, 4 runs (99 to 101 atoms): 694 to 1,559 s each on 16 vCPUs (AMD EPYC, Intel Xeon).", "r²SCAN+rVV10 elastic constants in VASP, 6 runs (99 to 101 atoms): 980 to 1,967 s each on 16 vCPUs (AMD EPYC, Intel Xeon).", "HSE06 levels in VASP, 4 runs (99 to 101 atoms): 222 to 544 s each on 16 vCPUs (AMD EPYC, Intel Xeon).", "r²SCAN optical spectrum in VASP, 4 runs (99 to 101 atoms): 1,115 to 1,982 s each on 16 vCPUs (AMD EPYC, Intel Xeon)."]}